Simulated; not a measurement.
{"formula": "Pb4Te3I2", "space_group": "C2/m", "property": "relaxed structure and formation energy", "method": {"name": "r²SCAN+rVV10", "program": "dft"}, "notes": ["A learned potential took the relaxation's first steps, and DFT finished it. No distortion of lower symmetry was looked for, except any that an order of spins or orbitals brings, so the crystal may be unstable against one.", "The values with spin–orbit coupling rest on a further run, with no atom moved. All the others leave it out. In our tests on four compounds of Pb, formation energies lay 0.12 eV per atom below measured enthalpies on average without the coupling, and 0.03 below with it.", "The hull is built from a list of measured and predicted phases of these elements, in the same method. Most of those were relaxed by a learned potential and then loosely by DFT, which in a few left the potential's cell as it was.", "Without spin–orbit coupling, which lowers free atoms of Tl, Pb, Bi and Po, the cohesive energy is too high.", "A label such as Pb1 counts that element's sites, in the structure's order.", "The formation energy is relative to fcc Pb, trigonal Te and solid I₂.", "Our list of phases has no other structure of this formula, so none was compared.", "Without spin–orbit coupling, the gap in r²SCAN+rVV10 of a compound of Pb, Bi or Po can be far wider than the real one, as it is in PbTe and Bi₂Te₃.", "With spin–orbit coupling a gap in r²SCAN+rVV10 is usually too narrow, so it needn't be nearer the real one than the gap without."], "structure": {"cell": {"a": 15.173, "b": 4.582, "c": 11.147, "beta": 118.81}, "sites": [["Pb", "4i", 0.198, 0, 0.2928], ["Pb", "4i", 0.3879, 0, 0.0853], ["Te", "2a", 0, 0, 0], ["Te", "4i", 0.2007, 0, 0.7969], ["I", "4i", 0.4023, 0, 0.5929]], "relaxed_in": "r²SCAN+rVV10", "before_relaxation": {"source": "a calculated one from the Alexandria database", "space_group": "C2/m", "cell": {"a": 15.469, "b": 4.631, "c": 11.379, "beta": 119.06}, "sites": [["Pb", "4i", 0.1989, 0, 0.2899], ["Pb", "4i", 0.3888, 0, 0.0858], ["Te", "2a", 0, 0, 0], ["Te", "4i", 0.2027, 0, 0.802], ["I", "4i", 0.3973, 0, 0.5954]]}}, "values": {"formation_energy_eV_per_atom": -0.549, "energy_above_hull_meV_per_atom": 21, "cohesive_energy_eV_per_atom": 3.09, "band_gap_eV": 1.37, "gap_is_direct": false, "least_direct_gap_eV": 1.43, "density_g_per_cm3": 7.17, "volume_Å3_per_atom": 37.72, "magnetic_order": "none", "formation_energy_with_spin_orbit_eV_per_atom": -0.463, "band_gap_with_spin_orbit_eV": 0.53, "least_direct_gap_with_spin_orbit_eV": 0.68, "dimensions_of_bonding": 3, "is_polar": false, "nearest_neighbours_Å": {"Pb–Te": 3.1, "Pb–I": 3.29}, "neighbours": {"Pb1": "3 Te (2 at 3.18 and 1 at 3.20 Å) and 3 I (1 at 3.29 and 2 at 3.33 Å) [PbTe₃I₃ octahedron]", "Pb2": "5 Te (1 at 3.10, 2 at 3.24 and 2 at 3.26 Å) and 1 I at 3.46 Å [PbTe₅I octahedron, angles 86 to 94°]", "Te1": "6 Pb (2 at 3.20 and 4 at 3.26 Å)", "Te2": "5 Pb (1 at 3.10, 2 at 3.18 and 2 at 3.24 Å)", "I": "4 Pb (1 at 3.29, 2 at 3.33 and 1 at 3.46 Å)"}, "lowest_mixture_of_other_formulas": [{"formula": "PbTe", "space_group": "Fm-3m", "share_of_atoms": 0.667, "formation_energy_eV_per_atom": -0.489, "structure_is_from": "the Materials Project"}, {"formula": "PbI2", "space_group": "P6_3mc", "share_of_atoms": 0.333, "formation_energy_eV_per_atom": -0.732, "structure_is_from": "the Materials Project"}], "energy_above_that_mixture_meV_per_atom": 21}, "notes_on_the_results": {"notes": ["Through its 3 Te and 3 I, Pb1 shares edges with 9 Pb, and corners with 4 Pb (Pb–Te/I–Pb 175 to 180°). Through its 5 Te and 1 I, Pb2 shares edges with 10 Pb, and corners with 5 Pb (Pb–Te/I–Pb 175 to 180°).", "No moments survive from a start with parallel spins.", "The band gap is indirect, from a point near k = (0.95, 0, −0.3) to the zone-boundary point k = (0, 0, 0.5). The least direct gap lies at a point near k = (0.95, 0, −0.33). Here k is in the reciprocal axes of the conventional cell."], "on_the_method": {"known_error": "On compounds with a large volume per atom in our tests, it missed measured formation enthalpies by 0.06 eV per atom and volumes by 1.7% on average. Its competing phases and elements may have used any of our builds. Put on one zero, their energies agreed within 0.13 meV per atom in nine of ten, but about one magnetic run in fifty ended in another state."}}, "run_times": {"relaxation_and_ground_state": ["The learned potential PET-MAD, first guess at the structure, which DFT may not use (9 atoms): 9 s on 4 vCPUs (Intel Xeon).", "r²SCAN+rVV10 single point, 2 runs (9 atoms): 7 s (24 k-points) and 26 s (30 k-points, spin-polarised) on 4 vCPUs (Intel Xeon).", "r²SCAN+rVV10 relaxation, 2 runs (9 atoms): 12 s (108 k-points, 4 steps) and 14 s (30 k-points, 7 steps) on 16 vCPUs (Intel Xeon).", "r²SCAN+rVV10 single point with band energies (9 atoms, 30 k-points, bands at 63 k-points): 14 s on 16 vCPUs (Intel Xeon).", "r²SCAN+rVV10 single point with band energies, 3 runs (9 atoms, 30 k-points): from 13 s (bands at 35 k-points) to 18 s (bands at 38 k-points) on 4 vCPUs (Intel Xeon), summing to 48 s.", "r²SCAN+rVV10+SOC single point with band energies, 2 runs (9 atoms, 24 k-points): 23 s (bands at 11 k-points) and 23 s (with a search for the band edges over many further k-points) on 16 vCPUs (Intel Xeon).", "Together these used 29 vCPU-minutes."]}}